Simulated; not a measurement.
{"material": "amorphous In₆₀Zn₂₅W₁₅ oxide", "family": "amorphous oxide semiconductors", "design": {"base": "In", "second": "Zn", "second_percent": 25, "third": "W", "third_percent": 15, "fourth": null, "fourth_percent": 0}, "nominal_atomic_percent": {"In": 23.08, "O": 61.54, "W": 5.77, "Zn": 9.62}, "method": "One cell of this glass, which learned potentials quenched from the melt and DFT then relaxed. One cell's values scatter about the glass's. Springs kept the hot anions from pairing. So fast a quench leaves more disorder than a real glass has, and the composition may really crystallise or unmix. VASP then calculated the cells in r²SCAN+rVV10 at one k-point, without spin. A cell counts as relaxed if no force is over 0.15 eV/Å. A learned potential proposes how the ions follow a strain or a field, and directions in which it slides are pinned. That can leave one cell's modulus a fifth too high. The moduli are Voigt's averages, an upper bound. Neighbours are counted within 1.32 times the cation's usual distance to its three nearest anions, and their means are over the cations. The mean bond length averages each kind of bond's median. The formation energy is from the elements' crystals and molecules, whose runs had their own cutoff and k-meshes, with no correction. The electrons' responses are plain r²SCAN's. The spectrum is of independent electrons on a finer mesh, with the empty bands raised by HSE06's shift. Tauc's line is fitted where α is 30,000 to 200,000 per cm, and no gap is given where it ends well below the cells' lowest transitions. The index is at 633 nm, from ε∞ in a finite field, with that spectrum's dispersion.", "check_against_measurements": {"summary": "Against measurements on dense films and bulk glasses of oxides and oxynitrides, this method's mean error, and its root-mean-square error in a change, were: density 1% low and 5% (45 cases); Young's modulus 18% low and 21% (29 cases); index 1% high and 3% (34 cases); dielectric constant κ 3% low and 37% (76 cases); Tauc gap 13% low and 23% (31 cases, and 1 with no value). Over amorphous materials of all sorts, they were 1% high and 2% for 50 bond lengths, and 1% high and 13% for 53 coordination numbers. No formation energy or thermal conductivity was compared.", "properties": {"density": {"bar": "met", "least_change_taken_as_resolved": "12%"}, "Young's modulus": {"bar": "missed, with an error in a change of 21% (23% among films), against a bar of 11% and 64% for predicting no change", "least_change_taken_as_resolved": "26%"}, "refractive index": {"bar": "missed, with an error in a change of 4.1% among films, against a bar of 3.5% and 19% for predicting no change", "least_change_taken_as_resolved": "7%"}, "dielectric constant κ": {"bar": "missed, with an error in a change of 37% (45% among films), against a bar of 15% and 90% for predicting no change", "least_change_taken_as_resolved": "57%"}, "mean bond length": {"bar": "missed, with an error in a change of 2.7% among films, against a bar of 2% and 22% for predicting no change", "least_change_taken_as_resolved": "4%"}, "mean coordination number": {"bar": "missed, with an error in a change of 13% (15% among films), against a bar of 10% and 69% for predicting no change", "least_change_taken_as_resolved": "17%"}}}, "atoms_in_the_cell": {"In": 24, "O": 64, "W": 6, "Zn": 10}, "density_g_per_cm3": 6.54, "youngs_modulus_gpa": 86.708, "mean_coordination": 5.2, "mean_bond_length_angstrom": 2.08, "formation_energy_ev_per_atom": -1.828, "bulk_modulus_gpa": 80.251, "shear_modulus_gpa": 32.846, "failures": [], "structure_from_the_learned_potential": {"cubic_cell_side_angstrom": 11.265, "positions_angstrom": {"In": [[2.65, 7.145, 5.938], [4.32, 9.81, 7.732], [9.969, 7.349, 6.135], [8.954, 6.196, 9.471], [3.513, 4.537, 10.862], [9.829, 10.195, 3.754], [7.83, 3.689, 0.453], [5.498, 1.279, 6.559], [7.343, 8.954, 10.04], [2.367, 1.787, 4.901], [2.822, 1.902, 8.293], [1.963, 10.876, 2.408], [2.699, 7.579, 9.608], [7.504, 9.367, 6.732], [9.323, 5.568, 2.645], [6.086, 7.014, 4.29], [8.363, 1.17, 8.859], [0.111, 5.79, 0.251], [10.758, 9.194, 0.7], [0.468, 7.308, 3.21], [1.207, 3.321, 2.016], [7.208, 2.705, 3.534], [6.107, 3.592, 9.172], [5.854, 6.816, 7.818]], "O": [[6.937, 6.831, 9.619], [9.011, 9.833, 1.92], [5.952, 11.034, 2.047], [0.209, 10.133, 8.056], [4.334, 0.814, 0.046], [8.638, 3.456, 5.372], [3.726, 2.572, 6.308], [10.168, 6.563, 4.306], [0.269, 2.582, 5.214], [8.626, 3.64, 2.439], [4.33, 5.974, 4.998], [9.175, 5.261, 0.262], [2.728, 3.961, 4.018], [1.312, 7.611, 0.13], [6.513, 8.231, 0.662], [6.978, 2.22, 7.645], [2.995, 9.564, 9.366], [10.231, 10.796, 10.568], [2.147, 5.246, 6.616], [5.783, 4.295, 3.655], [4.087, 6.355, 2.364], [2.339, 7.669, 3.91], [2.177, 5.65, 9.142], [1.562, 4.218, 0.185], [5.963, 4.564, 11.102], [9.639, 1.293, 6.954], [9.343, 8.277, 10.487], [9.262, 1.015, 4.09], [0.376, 9.488, 2.794], [1.919, 0.551, 6.727], [6.09, 8.927, 8.344], [8.318, 10.425, 8.441], [5.774, 10.462, 6.068], [10.153, 1.932, 9.624], [5.764, 4.758, 7.316], [0.243, 5.132, 2.367], [3.836, 3.764, 1.645], [8.123, 4.377, 8.786], [3.988, 6.623, 10.98], [1.6, 1.594, 2.995], [6.859, 10.841, 10.798], [3.386, 11.168, 3.991], [7.177, 2.058, 10.454], [2.858, 9.443, 6.178], [5.285, 8.875, 3.689], [0.693, 8.243, 6.216], [4.035, 3.321, 9.295], [1.657, 1.151, 9.878], [0.1, 10.815, 5.181], [4.43, 0.569, 8.205], [9.017, 9.181, 5.327], [10.299, 7.294, 1.626], [10.767, 5.425, 6.917], [1.047, 3.2, 8.091], [7.495, 6.658, 2.829], [3.382, 9.486, 1.374], [9.111, 7.784, 7.908], [1.125, 10.809, 0.501], [3.842, 7.47, 7.685], [11.11, 1.98, 0.907], [6.52, 2.256, 1.575], [10.983, 5.617, 9.437], [6.098, 1.438, 4.58], [6.952, 7.335, 6.116]], "W": [[1.068, 10.158, 6.516], [9.855, 2.078, 5.417], [0.028, 1.03, 10.685], [4.115, 4.727, 3.137], [6.03, 0.786, 0.545], [0.862, 4.948, 7.998]], "Zn": [[5.949, 6.477, 0.04], [7.704, 4.043, 6.97], [9.927, 9.347, 8.903], [3.432, 9.228, 4.197], [5.259, 9.174, 1.73], [5.483, 10.924, 4.073], [8.105, 8.195, 1.866], [2.909, 10.676, 10.88], [4.054, 4.496, 6.354], [2.979, 7.571, 1.237]]}}, "structure_relaxed_by_dft": {"cubic_cell_side_angstrom": 11.202, "positions_angstrom": {"In": [[2.613, 7.101, 5.872], [4.272, 9.738, 7.679], [9.817, 7.266, 6.077], [8.895, 6.171, 9.433], [3.486, 4.486, 10.81], [9.737, 10.195, 3.713], [7.818, 3.645, 0.442], [5.481, 1.256, 6.547], [7.281, 8.908, 9.982], [2.404, 1.768, 4.856], [2.8, 1.883, 8.253], [1.968, 10.818, 2.38], [2.658, 7.517, 9.569], [7.456, 9.306, 6.688], [9.302, 5.487, 2.635], [6.085, 6.962, 4.236], [8.339, 1.172, 8.81], [0.119, 5.755, 0.24], [10.693, 9.17, 0.694], [0.443, 7.3, 3.206], [1.264, 3.323, 2.004], [7.25, 2.617, 3.505], [6.081, 3.576, 9.116], [5.825, 6.76, 7.765]], "O": [[6.879, 6.773, 9.578], [8.939, 9.825, 1.875], [5.947, 10.989, 2.035], [0.231, 10.061, 8.045], [4.207, 0.889, 0.13], [8.653, 3.499, 5.335], [3.721, 2.542, 6.3], [10.15, 6.426, 4.305], [0.33, 2.591, 5.174], [8.66, 3.555, 2.408], [4.311, 5.927, 4.966], [9.145, 5.221, 0.258], [2.743, 3.933, 4.048], [1.298, 7.574, 0.177], [6.501, 8.178, 0.666], [6.96, 2.215, 7.598], [2.952, 9.496, 9.309], [10.108, 10.804, 10.495], [2.078, 5.21, 6.534], [5.792, 4.211, 3.629], [4.232, 6.33, 2.349], [2.361, 7.601, 3.811], [2.173, 5.592, 9.058], [1.51, 4.142, 0.115], [5.926, 4.512, 11.055], [9.635, 1.332, 6.949], [9.286, 8.242, 10.444], [9.174, 1.066, 4.063], [0.37, 9.457, 2.814], [1.924, 0.53, 6.689], [6.045, 8.854, 8.277], [8.265, 10.375, 8.381], [5.724, 10.381, 6.039], [10.071, 2.031, 9.609], [5.743, 4.717, 7.263], [0.309, 5.143, 2.345], [3.722, 3.765, 1.665], [8.099, 4.343, 8.753], [3.94, 6.575, 10.938], [1.612, 1.583, 2.96], [6.617, 10.757, 10.655], [3.398, 11.12, 3.966], [7.133, 2.01, 10.411], [2.815, 9.366, 6.11], [5.303, 8.827, 3.666], [0.632, 8.206, 6.11], [4.02, 3.29, 9.236], [1.641, 1.167, 9.855], [0.015, 10.824, 5.188], [4.412, 0.549, 8.199], [8.922, 9.109, 5.241], [10.182, 7.284, 1.648], [10.616, 5.34, 6.884], [1.001, 3.157, 8.045], [7.485, 6.57, 2.796], [3.366, 9.446, 1.37], [9.034, 7.759, 7.867], [1.067, 10.742, 0.488], [3.808, 7.407, 7.621], [11.019, 1.974, 0.973], [6.47, 2.267, 1.569], [10.935, 5.682, 9.363], [6.107, 1.42, 4.583], [6.971, 7.235, 6.066]], "W": [[1.029, 10.1, 6.468], [9.85, 2.101, 5.398], [11.197, 1.079, 10.652], [4.135, 4.712, 3.167], [5.938, 0.814, 0.528], [0.822, 4.906, 7.932]], "Zn": [[5.905, 6.425, 0.084], [7.697, 4.043, 6.921], [9.878, 9.305, 8.862], [3.448, 9.176, 4.159], [5.254, 9.144, 1.704], [5.505, 10.857, 4.045], [8.136, 8.101, 1.811], [2.862, 10.663, 10.783], [4.014, 4.464, 6.345], [2.978, 7.518, 1.305]]}}, "run_times": ["melt and quench on the learned potential PET-MAD-S 1.6 (with VASP's single points, to correct its pressure), 6 runs (104 atoms): 2,797 to 9,125 s each on 16 vCPUs (AMD EPYC, Intel Xeon).", "r²SCAN+rVV10 relaxation in VASP, 6 runs (104 atoms): 4,156 to 9,521 s each on 16 vCPUs (AMD EPYC).", "r²SCAN response to a field in VASP, 4 runs (104 atoms): 1,507 to 8,267 s each on 16 vCPUs (AMD EPYC, Intel Xeon).", "r²SCAN+rVV10 force constants in VASP, 4 runs (104 atoms): 1,945 to 4,488 s each on 16 vCPUs (AMD EPYC).", "r²SCAN+rVV10 elastic constants in VASP, 6 runs (104 atoms): 3,036 to 4,346 s each on 16 vCPUs (AMD EPYC, Intel Xeon).", "HSE06 levels in VASP, 4 runs (104 atoms): 308 to 473 s each on 16 vCPUs (AMD EPYC, Intel Xeon).", "r²SCAN optical spectrum in VASP, 4 runs (104 atoms): 1,588 to 2,968 s each on 16 vCPUs (AMD EPYC)."]}